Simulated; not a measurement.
{"property": "energy of a planar fault", "host": "AlSb", "host_structure": "zinc-blende", "fault": "coherent twin boundary on (1 1 1)", "condition": "10×10²⁰ free electrons per cm³", "series": ["The coherent twin boundary on (1 1 1) in zinc-blende AlSb, by free carriers"], "definition": "The energy is the excess over the perfect crystal, for each unit of the fault's area. The twin is a rotated one, which keeps the crystal's polarity. The carriers have a uniform background of opposite charge in place of dopants, in the neutral crystal's lattice. The smearing weakens their binding, and a deep level can draw only on the carriers of this short cell.", "method": "r²SCAN, with plane waves and PAW, in a periodic cell of 40 atoms with no vacuum, and two boundaries in its 71 Å. The stacking defines the structure, so none was searched for. The atoms and the cell relaxed along the normal, keeping the threefold symmetry. The plane waves faded out smoothly about a cutoff of 300 eV, with Gaussian smearing of 0.1 eV, and energies are taken to zero width. It was relaxed on 12×12×1 k-points, and its energy is on 23×23×2. The DFT code's search for lower electronic states ran on each final structure, and included magnetic ones. HSE06, PBEsol and LDA repeated it as single points on r²SCAN's structures, at 300, 300 and 300 eV. The structures were scaled by 0.997 for PBEsol and 0.989 for LDA, which brings the pure host to that functional's own volume. HSE06 took the coarser mesh, and its energies add r²SCAN's change from that to the finer one. There is no spin–orbit coupling, and no vibration or temperature. Neighbours are listed out to 3.26 Å, or to 1.22 times the nearest one's distance if that is more.", "known_errors": "Against measured intrinsic, I2 and single Shockley faults in 20 semiconductors, the median error was 10% (6 mJ/m²) in r²SCAN, 11% in HSE06, 18% in PBEsol and 29% in LDA. r²SCAN missed by a factor of 1.7 to 4.6 in ZnO, where it was low, and in GaN, InN, BeO, ZnS and ZnSe, where it was high. Other stackings' energies weren't checked. Cells half as long again moved 14 faults' energies by 1.2 mJ/m² (0.5%) on average, and at most by 9 (2.5%). The effect of strain or of carriers hasn't been checked against measurements.", "fault_energy_mJ_per_m2": {"r2SCAN": 10.1, "HSE06": 8.5, "PBEsol": 6.4, "LDA": 7.3}, "agreement": "The methods agree on the sign. They span 3.7, or 46% of their mean size.", "at_the_fault_r2SCAN": {"energy_for_each_cell_of_the_plane_meV": 10.4, "area_of_that_cell_ang2": 16.53, "on_the_coarser_mesh_mJ_per_m2": 9.4, "expansion_along_the_normal_ang": 0.0, "layers_by_cubic_or_hexagonal_stacking": "ccccchccccccccchcccc", "nearest_inequivalent_atoms": [{"element": "Al", "height_ang": -4.9, "stacking": "cubic", "neighbours_ang": "4 Sb at 2.675", "bader_charge_e": 1.81}, {"element": "Sb", "height_ang": -2.23, "stacking": "cubic", "neighbours_ang": "4 Al at 2.675", "bader_charge_e": -1.87}, {"element": "Al", "height_ang": -1.34, "stacking": "hexagonal", "neighbours_ang": "3 Sb at 2.675, 1 Sb at 2.681", "bader_charge_e": 1.81}, {"element": "Sb", "height_ang": 1.34, "stacking": "hexagonal", "neighbours_ang": "3 Al at 2.674, 1 Al at 2.681", "bader_charge_e": -1.87}, {"element": "Al", "height_ang": 2.23, "stacking": "cubic", "neighbours_ang": "3 Sb at 2.674, 1 Sb at 2.680", "bader_charge_e": 1.8}, {"element": "Sb", "height_ang": 4.91, "stacking": "cubic", "neighbours_ang": "3 Al at 2.675, 1 Al at 2.680", "bader_charge_e": -1.87}]}, "perfect_crystal_r2SCAN": {"space_group": "F-43m (216)", "unstrained_cell_to_which_the_indices_refer": {"a_ang": 6.178, "b_ang": 6.178, "c_ang": 6.178, "alpha": 90.0, "beta": 90.0, "gamma": 90.0}, "bulk_modulus_at_fixed_shape_and_sites_GPa": 56, "unstrained_gap_eV": 1.5, "atoms": [{"element": "Sb", "neighbours_ang": "4 Al at 2.675", "bader_charge_e": -1.87}, {"element": "Al", "neighbours_ang": "4 Sb at 2.675", "bader_charge_e": 1.81}]}, "structure_r2SCAN": {"space_group": "P6_3mc (186)", "cell_ang": [[4.368, 0.0, 0.0], [2.184, 3.783, 0.0], [0.0, 0.0, 71.336]], "atoms_ang": ["Al 0.000 0.000 0.000", "Sb 0.000 0.000 2.676", "Al 4.368 2.522 3.566", "Sb 4.368 2.522 6.241", "Al 2.184 1.261 7.131", "Sb 2.184 1.261 9.807", "Al 0.000 0.000 10.698", "Sb 0.000 0.000 13.373", "Al 4.368 2.522 14.265", "Sb 4.368 2.522 16.939", "Al 2.184 1.261 17.829", "Sb 2.184 1.261 20.510", "Al 4.368 2.522 21.400", "Sb 4.368 2.522 24.080", "Al 0.000 0.000 24.971", "Sb 0.000 0.000 27.646", "Al 2.184 1.261 28.536", "Sb 2.184 1.261 31.211", "Al 4.368 2.522 32.102", "Sb 4.368 2.522 34.777", "Al 0.000 0.000 35.668", "Sb 0.000 0.000 38.344", "Al 2.184 1.261 39.234", "Sb 2.184 1.261 41.909", "Al 4.368 2.522 42.799", "Sb 4.368 2.522 45.475", "Al 0.000 0.000 46.366", "Sb 0.000 0.000 49.041", "Al 2.184 1.261 49.934", "Sb 2.184 1.261 52.607", "Al 4.368 2.522 53.498", "Sb 4.368 2.522 56.179", "Al 2.184 1.261 57.068", "Sb 2.184 1.261 59.748", "Al 0.000 0.000 60.639", "Sb 0.000 0.000 63.314", "Al 4.368 2.522 64.205", "Sb 4.368 2.522 66.880", "Al 2.184 1.261 67.771", "Sb 2.184 1.261 70.446"]}, "notes_on_the_results": {"doubts": ["In HSE06 the DFT code warned of excitonic_instability. That is a numerical caution on a cell with little or no gap, and not a finding."]}, "run_times": ["r²SCAN relaxation of the perfect crystal, in the DFT code (2 atoms): 8 s on 8 vCPUs (AMD EPYC).", "r²SCAN relaxation of a fault, with single points of it and of the perfect crystal, in the DFT code (40 atoms): 367 s on 16 vCPUs (Intel Xeon).", "HSE06 single points on r²SCAN's structures, in the DFT code (40 atoms): 867 s on 16 vCPUs (AMD EPYC).", "PBEsol search for the perfect crystal's volume, in the DFT code (2 atoms): 4 s on 8 vCPUs (AMD EPYC).", "PBEsol single points on r²SCAN's structures, in the DFT code (40 atoms): 332 s on 16 vCPUs (Intel Xeon 6975P-C).", "LDA search for the perfect crystal's volume, in the DFT code (2 atoms): 4 s on 8 vCPUs (AMD EPYC).", "LDA single points on r²SCAN's structures, in the DFT code (40 atoms): 194 s on 16 vCPUs (AMD EPYC)."]}